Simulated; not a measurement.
{"formula": "Ca3Ag2Au", "space_group": "Cmmm", "property": "optical response and colour of a metal", "method": {"name": "r²SCAN", "program": "dft", "known_error": "In our tests on 21 metals, its reflectance near 633 nm missed the measured one by 4 percentage points in the median, but by 19 to 28 in copper, TiN and AuAl₂, and in an earlier test by 38 in VN."}, "notes": ["The spectrum is that of independent particles, without local fields or spin–orbit coupling. The free electrons' damping isn't calculated, but taken as 0.1 eV. The transitions between bands are smeared by 0.1 eV, and their lifetimes, which would smooth peaks and dips, are left out.", "A reflectance is a flat surface's at normal incidence, and the colour is that of its mirror reflection in daylight. They and ε are means over polarisations. The film is free-standing and has that mean ε, and the sunlight is AM1.5G. The sphere is far smaller than the wavelength, and a value for a range is a mean over photon energy.", "r²SCAN puts the filled d bands of Ag too high, so any transitions from them begin too low, in a true metal by some tenths of an eV.", "The lowest plasmon is taken as the first energy at which ε₁ rises through zero with an ε₂ under 2, or under 5 if that zero is sharp. The strongest peak of energy loss can lie far higher. Over 8 eV ε₁ often grazes zero, so the plasmon can be many eV wide, and another zero could have counted. Its energy hasn't been tested against measurement."], "structure": {"cell": {"a": 5.171, "b": 15.603, "c": 3.644}, "sites": [["Ca", "2a", 0, 0, 0], ["Ca", "4i", 0, 0.3391, 0], ["Ag", "4j", 0, 0.1737, 0.5], ["Au", "2c", 0.5, 0, 0.5]], "relaxed_in": "r²SCAN", "starting_structure": "a calculated one from the Alexandria database"}, "values": {"unscreened_plasma_energy_of_free_electrons_eV": 6.09, "least_unscreened_plasma_energy_over_polarisations_eV": 5.97, "polarisation_of_plasmon_and_onset": "none, as they are those of the mean ε", "lowest_plasmon_eV": 10.31, "interband_onset_eV": null, "reflectance_percent": {"450 nm": 51, "550 nm": 59, "633 nm": 60, "650 nm": 61}, "permittivity_at_633_nm": {"ε1": -6.1, "ε2": 7.8}, "interband_ε2": {"0.5 eV": 19, "0.75 eV": 5.1, "1 eV": 3.4, "1.25 eV": 5.2, "1.5 eV": 6.6, "2 eV": 7.5, "3 eV": 4.2, "5 eV": 3.6}, "plasmonic_quality_−ε1/ε2_at_633_nm": 0.78, "colour_CIELAB": {"L*": 81, "a*": -2, "b*": 7, "C*": 7}, "sunlight_absorbed_by_an_opaque_piece_percent": 30, "daylight_through_a_10_nm_film_percent": 48, "width_of_hyperbolic_range_eV": 0.0, "absorption_of_a_small_sphere_in_water_um2_per_um3": {"400 to 700 nm": 45, "700 to 1350 nm": 7.2}, "mean_interband_ε2_from_800_to_2500_nm": 6.2}, "ground_state": {"method": "r²SCAN", "program": "dft", "energy_above_hull_meV_per_atom": 31, "magnetic_order": "none"}, "notes_on_the_results": {"notes": ["The free electrons' plasma energy is 6.09 eV (6.3 along a, 6.0 along b and 6.0 along c). The mean ε₁ first rises through zero at 3.92 eV, but with an ε₂ of 2.5 that is too damped to count as a plasmon. With such a loss a zero counts only if its width is under a fifth of its energy, and this one's width is 1.06 eV. The lowest zero that is sharp, or has little loss, is the plasmon at 10.31 eV. By axis, the lowest plasmons are: none under 8 eV (a zero at 3.91 eV is too damped) along a, none under 8 eV (a zero at 3.88 eV is too damped) along b and 6.86 eV (a zero at 3.97 eV is too damped) along c.", "Up to 8 eV, the mean ε₂ of the transitions between bands has local peaks of 7.5 at 2.0 eV and 4.8 at 4.6 eV. It is already over 1 at 0.3 eV, the lowest energy that is looked at, so no onset is given. A clear window, in which it stays under 1 just above the plasmon, is looked for only where the plasmon lies under 5 eV.", "At 633 nm, depending on the polarisation, it reflects 56% along a, 57% along b and 65% along c, a contrast of 9 points.", "Between 0.5 and 5 eV, a small sphere of it in water absorbs with its most prominent peak at 3.40 eV, where its cross-section for each volume is 84 μm² per μm³ and ε is −1.9 + 3.2i for the polarisation that absorbs most. The sphere's plasmon needs ε₁ near −3.5 and a small ε₂.", "From 6.48 eV to 7.02 eV, ε₁ is negative for one polarisation and positive for another, and that is the widest of several such stretches. But to count as hyperbolic it has to be larger in size than ε₂ in both, and no such range is 0.05 eV wide. Within that stretch it comes nearest at 6.70 eV, where ε is −0.13 + 3.2i along a, 0.31 + 3.1i along b and −0.30 + 3.1i along c."]}, "run_times": {"this_property": ["r²SCAN single point with independent-particle optics (6 atoms, 384 k-points, 192-point k-mesh for the optics, 103 bands, k·p interpolation between the k-points): 73 s on 4 vCPUs (AMD EPYC)."]}}